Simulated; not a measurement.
{"formula": "LiNi2Sn", "space_group": "Fm-3m", "property": "Mössbauer parameters", "of": {"nucleus": "119Sn"}, "method": {"name": "r²SCAN", "program": "dft", "known_error": "In our tests its isomer shifts missed 27 measured ones by 0.12 mm/s on average, and its splittings were typically a quarter off, and too large for tin(II)."}, "notes": ["The parameters are for atoms at rest. Velocities are for the γ ray of 23.87 keV.", "The isomer shift is against CaSnO₃ or SnO₂, from the density at the nucleus by a straight line that is fitted to the measured shifts of 27 sites. How well it ranks similar crystals hasn't been tested.", "The values leave out spin–orbit coupling."], "values": {"sites": {"Sn": {"isomer_shift_mm_per_s": 1.38, "quadrupole_splitting_mm_per_s": 0}}}, "structure": {"cell": {"a": 5.942}, "sites": [["Li", "4a", 0, 0, 0], ["Ni", "8c", 0.25, 0.25, 0.25], ["Sn", "4b", 0.5, 0.5, 0.5]], "relaxed_in": "r²SCAN", "starting_structure": "a measured one from the Crystallography Open Database"}, "ground_state": {"method": "r²SCAN", "program": "dft", "energy_above_hull_meV_per_atom": 20, "magnetic_order": "none"}, "notes_on_the_results": {"notes": ["By Löwdin's projections, Sn's valence shell holds 1.43 s and 3.40 p electrons. These counts move charge from anions to cations, so they compare only between sites with like neighbours, and to about 0.03 electron. In a few test crystals an s electron was worth about +3.6 mm/s of shift, and a p electron −0.4."]}, "run_times": {"this_property": ["r²SCAN single point with electric field gradients, 2 runs (4 atoms): 12 s (20×20×20 k-mesh) and 24 s (27×27×27 k-mesh) on 4 vCPUs (AMD EPYC).", "r²SCAN single point (4 atoms, 16×16×16 k-mesh): 10 s on 4 vCPUs (AMD EPYC).", "Together these used 3.1 vCPU-minutes."]}}